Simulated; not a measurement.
{"formula": "Rb2TbScTe4", "space_group": "P2/m", "property": "point defect", "of": {"defect": "Zr on Tb's site"}, "method": {"name": "HSE06 supercell at one k-point, with the atoms held where r²SCAN+rVV10 left them after a search in PBEsol, and corrected for its size", "program": "VASP 6.6.1, with our DFT code for the band gap and the permittivities, and pydefect 0.10.1 for the correction"}, "notes": ["Charges from +1 to −3 were calculated, in a supercell of 48 atoms whose images lie 9.8 Å apart. There, at one mean-value k-point, away from Γ, VASP relaxed 20 defect structures with PBEsol, and then, with r²SCAN+rVV10, the best at each charge that the defect held. A relaxation stops, often at its first step in the second functional, once it is predicted to gain under 4 meV more in the first or 8 meV in the second, and that gain is counted. One that runs out of steps may have up to 50 meV left. The size correction (after Kumagai and Oba) uses a static permittivity of 7.8 to 15.7 by axis.", "Where Zr has a partly filled d or f shell, its levels are less sure, since its structures and spins come from semilocal functionals, and a hybrid too can misplace such a shell.", "Only the nearest neighbours are listed, so longer bonds may be left out.", "The remaining notes are on the crystal's structure and ground state.", "Tb is calculated as trivalent, with its 4f electrons held in the core, so their moment and levels are left out. Its PAW file is pslibrary's, regenerated with an added f projector that was set by agreement with VASP.", "The gap in r²SCAN+rVV10 is typically 20 to 30% too narrow, by our tests."], "structure": {"cell": {"a": 7.626, "b": 4.399, "c": 8.792, "beta": 106.77}, "sites": [["Rb", "1a", 0, 0, 0], ["Rb", "1e", 0.5, 0.5, 0], ["Tb", "1f", 0, 0.5, 0.5], ["Sc", "1g", 0.5, 0, 0.5], ["Te", "2m", 0.2438, 0, 0.6996], ["Te", "2n", 0.2789, 0.5, 0.3059]], "relaxed_in": "r²SCAN+rVV10", "starting_structure": "a calculated one from the Alexandria database"}, "values": {"host_band_gap_eV": 1.72, "stable_charges": [1, 0], "transition_levels": [{"charges": "+1/0", "above_valence_band_eV": 1.2, "below_conduction_band_eV": 0.51}]}, "ground_state": {"method": "r²SCAN+rVV10", "program": "our DFT code", "energy_above_hull_meV_per_atom": 8, "magnetic_order_without_4f_moments": "none"}, "notes_on_the_results": {"notes": ["VASP then ran HSE06 on six of the defect's structures and on the perfect cell, with the atoms held. Those are the states that were stable in r²SCAN or might become so, with any other spin that lay lowest in PBEsol but that neither of the two could hold, and the hybrid hasn't tested any other charge. The valence-band top is the perfect cell's highest level, moved by r²SCAN's step from its k-point to the true top, and the gap of 1.7 eV is HSE06's by our DFT code. Spin–orbit coupling is left out, and may narrow that gap by up to a few tenths of an eV. The 4f electrons of Tb are held in the core, so any band edge, level or trapping that they would bring is left out.", "As the Fermi level rises through the gap, the defect's charge goes from +1 to 0. (+1/0) lies 1.20 eV above the valence-band top and 0.51 eV below the conduction-band bottom. No negative state was found to be stable in the gap (though the crossing (0/−1) lies only 0.14 eV inside the conduction band).", "Counting from the valence-band top, the study from r²SCAN+rVV10's energies, in the same gap, has (+1/0) at 1.17 eV; (0/−1) at 1.64 eV.", "At a charge of +1, it has 6 Te at 2.94 Å, where Tb had 6 Te at 3.08 Å. At a charge of 0, with one unpaired electron and 83% of the atoms' spin on one Zr, it has 6 Te at 2.99 Å, where Tb had 6 Te at 3.08 Å.", "In HSE06 some of the charge is in a band at a charge of −3, so that state is left out."], "on_the_method": {"known_error": "Twenty donors' levels were 0.13 eV from measured ones on average, but the eight deeper than 0.1 eV were 0.3 off and the worst 1.2."}}, "run_times": {"this_property": ["Our DFT code, r²SCAN single point, 2 runs (8 atoms): 7 s (36 k-points) and 17 s (140 k-points) on 4 vCPUs (Intel Xeon).", "Our DFT code, r²SCAN single point with band energies (8 atoms, 36 k-points, bands at 96 k-points): 14 s on 16 vCPUs (Intel Xeon).", "Our DFT code, r²SCAN single point with band energies, 2 runs (8 atoms): 12 s (36 k-points, bands at 21 k-points) and 13 s (72 k-points, bands at 4 k-points) on 4 vCPUs (Intel Xeon).", "Our DFT code, HSE06 single point with band energies (8 atoms, 48 k-points, bands at 1 k-point): 1.9 min on 16 vCPUs (Intel Xeon).", "Our DFT code, r²SCAN DFPT Γ-point phonons, permittivity and Born charges with their ground state (8 atoms, 80 k-points, 384-point k-mesh for the field's response in a reduced basis, 672-point k-mesh for the sum of the electric susceptibility): 9.0 min on 16 vCPUs (Intel Xeon).", "pydefect, finite-size charge corrections, 33 runs: 2 to 5 s each on 4 vCPUs (AMD EPYC), summing to 88 s.", "Its runs, timed or not, include those on the perfect crystal, and the semilocal search for the defect's structures."]}}